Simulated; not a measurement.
{"formula": "Sr2GeO4", "space_group": "Fddd", "property": "elastic stiffness", "method": {"name": "r²SCAN, from the stresses under strains of about 1% with the atoms relaxed, at 0 K", "program": "dft", "known_error": "In our tests of r²SCAN on semiconductors and insulators without moments, the bulk modulus was typically 6% from the measured one (167 crystals), and the shear modulus 4%, mostly too high (57)."}, "notes": ["The constants are the independent ones, in Voigt's notation, with x along a and y in the plane of a and b.", "The first three moduli are a polycrystal's, as Hill's means of Reuss's and Voigt's bounds, and they give the sound speeds and the Debye temperature. The hydrostatic bulk modulus is a single crystal's, in the limit of zero pressure. The minimum conductivity is Cahill's estimate of what vibrations alone would carry in the same solid fully disordered, at high temperature, and isn't the crystal's.", "An elastically stable crystal can still have unstable vibrations.", "The remaining notes are on the crystal's structure and ground state.", "The gap in r²SCAN is typically 20 to 30% too narrow, by our tests."], "structure": {"origin_choice": 2, "cell": {"a": 6.574, "b": 10.463, "c": 13.05}, "sites": [["Sr", "16f", 0.125, 0.439, 0.125], ["Ge", "8a", 0.125, 0.125, 0.125], ["O", "32h", 0.0327, 0.2689, 0.4441]], "relaxed_in": "r²SCAN", "starting_structure": "a calculated one from the Alexandria database"}, "values": {"bulk_modulus_GPa": 86.6, "shear_modulus_GPa": 31.2, "young_modulus_GPa": 83.5, "poisson_ratio": 0.34, "elastically_stable": true, "elastic_constants_GPa": {"C11": 152, "C12": 49.2, "C13": 62.8, "C22": 134, "C23": 41.8, "C33": 198, "C44": 14.9, "C55": 28.4, "C66": 22.6}, "density_g_per_cm3": 4.61, "hydrostatic_bulk_modulus_GPa": 85.2, "bulk_modulus_bounds_GPa": [85.2, 88.0], "shear_modulus_bounds_GPa": [27.1, 35.2], "universal_anisotropy_index": 1.5, "bulk_over_shear_modulus": 2.78, "young_moduli_along_x_y_z_GPa": [122, 115, 169], "linear_compressibilities_along_x_y_z_per_TPa": [3.75, 5.23, 2.75], "longitudinal_sound_speed_km_per_s": 5.27, "transverse_sound_speed_km_per_s": 2.6, "mean_sound_speed_km_per_s": 2.92, "debye_temperature_K": 344, "minimum_lattice_thermal_conductivity_W_per_m_K": 0.92}, "ground_state": {"method": "r²SCAN", "program": "dft", "energy_above_hull_meV_per_atom": 22, "magnetic_order": "none"}, "notes_on_the_results": {"notes": ["The remaining notes are on the crystal's structure and ground state.", "The crystal lies 22 meV per atom above another structure of this formula, one from the Materials Project in space group Pna2_1."]}, "run_times": {"this_property": ["r²SCAN relaxation in a fixed cell for the elastic constants, 7 runs (14 atoms, 96 k-points): from 6 s (1 step) to 14 s (5 steps) on 16 vCPUs (AMD EPYC), summing to 73 s."]}}